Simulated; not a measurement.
{"formula": "Y3RuCu2", "space_group": "P4/mmm", "property": "Mössbauer parameters", "of": {"nucleus": "99Ru"}, "method": {"name": "r²SCAN", "program": "dft", "known_error": "In our tests its isomer shifts missed 11 measured ones by 0.06 mm/s on average, of a range of 1.9."}, "notes": ["The parameters are for atoms at rest. Velocities are for the γ ray of 89.4 keV. The coupling is eQVzz, for the excited level's tabulated quadrupole moment Q of +231 mb (Stone, IAEA, INDC(NDS)-0833, 2021).", "The isomer shift is against Ru metal, from the density at the nucleus by a straight line that is fitted to the measured shifts of 11 sites. Four of those are complex ions, which we calculated in salts of our own choice. We haven't compared this nucleus's calculated couplings with measured ones."], "values": {"sites": {"Ru": {"isomer_shift_mm_per_s": -0.11, "quadrupole_coupling_mm_per_s": 0.22, "Vzz_1e21_V_per_m2": 2.84, "asymmetry": 0, "Vzz_axis": "along c"}}}, "structure": {"cell": {"a": 3.431, "c": 10.397}, "sites": [["Y", "1a", 0, 0, 0], ["Y", "2g", 0, 0, 0.3405], ["Ru", "1d", 0.5, 0.5, 0.5], ["Cu", "2h", 0.5, 0.5, 0.168]], "relaxed_in": "r²SCAN", "starting_structure": "a calculated one from the Alexandria database"}, "ground_state": {"method": "r²SCAN", "program": "dft", "energy_above_hull_meV_per_atom": 6, "magnetic_order": "none"}, "notes_on_the_results": {"notes": ["By Löwdin's projections, Ru's d orbitals hold 7.55 electrons, and dxy + dx²−y² − (dxz + dyz)/2 − dz² is −0.09, with z along the axis of Vzz. These counts move charge from anions to cations, so they compare only between sites with like neighbours, and to about 0.03 electron. A positive imbalance makes Vzz more positive, but uneven p orbitals, which aren't counted, often outweigh it."]}, "run_times": {"this_property": ["r²SCAN single point with electric field gradients (6 atoms, 3,240 k-points): 11 s on 16 vCPUs (AMD EPYC).", "r²SCAN single point with electric field gradients (6 atoms, 1,536 k-points): 22 s on 4 vCPUs (AMD EPYC).", "r²SCAN single point (6 atoms, 726 k-points): 16 s on 4 vCPUs (AMD EPYC).", "Together these used 5.5 vCPU-minutes."]}}